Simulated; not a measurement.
{"formula": "Fr2NaLaBr6", "space_group": "Fm-3m", "property": "relaxed structure and formation energy", "method": {"name": "r²SCAN+rVV10", "program": "dft", "known_error": "On compounds with a large volume per atom in our tests, it missed measured formation enthalpies by 0.06 eV per atom and volumes by 1.7% on average."}, "notes": ["A learned potential took the relaxation's first steps, and DFT finished it. No distortion of lower symmetry was looked for, except any that an order of spins or orbitals brings, so the crystal may be unstable against one.", "The values with spin–orbit coupling rest on a further run, with no atom moved. All the others leave it out.", "The hull is built from a list of measured and predicted phases of these elements, in the same method. Most of those were relaxed by a learned potential and then loosely by DFT, which in a few left the potential's cell as it was.", "Our list of phases has no other structure of this formula, so none was compared.", "Nearly all the compounds of Fr from which the hull is built are copies of like elements' compounds, so a missing competing phase is likelier than usual.", "Francium has no stable isotope, so this crystal is radioactive.", "The gap of a halide in r²SCAN+rVV10 is typically 25 to 35% too narrow, by our tests.", "With spin–orbit coupling a gap in r²SCAN+rVV10 is usually too narrow, so it needn't be nearer the real one than the gap without."], "structure": {"cell": {"a": 11.5}, "sites": [["Fr", "8c", 0.25, 0.25, 0.25], ["Na", "4a", 0, 0, 0], ["La", "4b", 0.5, 0.5, 0.5], ["Br", "24e", 0.2474, 0, 0]], "relaxed_in": "r²SCAN+rVV10", "before_relaxation": {"source": "a guess, made by putting other elements into another crystal's structure, with its cell estimated from like compounds, by learned potentials and a fit to DFT's volumes", "space_group": "Fm-3m", "cell": {"a": 11.689}, "sites": [["Fr", "8c", 0.25, 0.25, 0.25], ["Na", "4a", 0, 0, 0], ["La", "4b", 0.5, 0.5, 0.5], ["Br", "24e", 0.248, 0, 0]]}}, "values": {"formation_energy_eV_per_atom": -2.099, "energy_above_hull_meV_per_atom": 4, "band_gap_eV": 4.58, "gap_is_direct": true, "least_direct_gap_eV": 4.58, "density_g_per_cm3": 4.75, "volume_Å3_per_atom": 38.02, "magnetic_order": "none", "formation_energy_with_spin_orbit_eV_per_atom": -2.096, "band_gap_with_spin_orbit_eV": 4.43, "least_direct_gap_with_spin_orbit_eV": 4.43, "dimensions_of_bonding": 3, "is_polar": false, "nearest_neighbours_Å": {"Na–Br": 2.85, "La–Br": 2.9, "Fr–Br": 4.07}, "neighbours": {"Fr": "12 Br at 4.07 Å [FrBr₁₂ cuboctahedron]", "Na": "6 Br at 2.85 Å [NaBr₆ octahedron]", "La": "6 Br at 2.90 Å [LaBr₆ octahedron]", "Br": "1 Na at 2.85 Å, 1 La at 2.90 Å and 4 Fr at 4.07 Å"}, "lowest_mixture_of_other_formulas": [{"formula": "Fr2LaBr5", "space_group": "Pnma", "share_of_atoms": 0.8, "formation_energy_eV_per_atom": -2.179, "structure_is_by_analogy": true}, {"formula": "NaBr", "space_group": "Fm-3m", "share_of_atoms": 0.2, "formation_energy_eV_per_atom": -1.8, "structure_is_from": "the Materials Project"}], "energy_above_that_mixture_meV_per_atom": 4}, "notes_on_the_results": {"notes": ["Through its 6 Br, Na shares corners with 6 La. Through its 6 Br, La shares corners with 6 Na. That count leaves out Fr.", "The formation energy is relative to bcc Fr (a calculated form, as the solid has never been made), bcc Na, double hcp La and solid Br₂.", "The relaxed crystal is itself among the listed phases, one built by analogy with a form of Cs₂NaLaBr₆.", "No moments survive from a start with parallel spins.", "The band gap is direct, at Γ."]}, "run_times": {"relaxation_and_ground_state": ["The learned potential PET-MAD, first guess at the structure, which DFT may not use (10 atoms): 13 s on 4 vCPUs (AMD EPYC).", "r²SCAN+rVV10 single point, 2 runs (10 atoms): 11 s (16 k-points) and 22 s (3×3×3 k-mesh, spin-polarised) on 4 vCPUs (AMD EPYC).", "r²SCAN+rVV10 relaxation (10 atoms, 3×3×3 k-mesh, 8 steps): 68 s on 4 vCPUs (AMD EPYC).", "r²SCAN+rVV10 relaxation (10 atoms, 5×5×5 k-mesh, 2 steps): 19 s on 16 vCPUs (Intel Xeon).", "r²SCAN+rVV10 single point with band energies, 2 runs (10 atoms, 3×3×3 k-mesh): 10 s (bands at 2 k-points) and 15 s (bands at 22 k-points) on 4 vCPUs (AMD EPYC).", "r²SCAN+rVV10+SOC single point with band energies, 2 runs (10 atoms, 16 k-points): 18 s (bands at 7 k-points) and 80 s (with a search for the band edges over many further k-points) on 16 vCPUs.", "Together these used 40 vCPU-minutes."]}}